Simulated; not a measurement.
{"material": "RhTe on β-Ga₂O₃(001)", "family": "contacts to zinc oxide and gallium oxide", "design": {"semiconductor": "beta-Ga2O3", "face": "(001)", "contact": "RhTe"}, "name": "RhTe on β-Ga₂O₃(001)", "semiconductor": "beta-Ga2O3", "semiconductor_face": "(001)", "contact": "RhTe", "contact_structure": "relaxed from COD 4124647", "contact_space_group": "P6_3/mmc", "spin": "none, so any magnetic order is left out", "terminating_element": null, "segregated_element": null, "method": "Periodic cells of alternating semiconductor and contact, each with two interfaces and its own orientation of the contact, which takes the strain. The learned potential PET-MAD chose each cell's endings and arrangement. The DFT code then relaxed all but the semiconductor's middle in r²SCAN (PAW, 480 eV). A barrier joins r²SCAN's Fermi level to the bulk's HSE06 band edges through the electrostatic potential in that middle. It and the interface energy are means of the cell's two interfaces. The interface energy is against the bulk semiconductor and the strained contact, whose strain energy is the learned potential's, at the chemical potentials given, which are in the middle of any range that is left free, and against the pure element for any added atoms. That with no reservoir has each cell at the potentials that favour it least, of those that the two crystals allow. A relaxation has settled once its forces are under 0.12 eV/Å and the next step promises under 0.03 eV, or once they are under 0.35 eV/Å and two steps have gained under 0.03 eV.", "check_against_measurements": {"summary": "This method failed its comparison with measurements on such contacts. Against published electron barriers of 28 contacts on ZnO and β-Ga₂O₃, it was 0.57 eV off (root mean square), and 0.28 eV too low on average. The difference between two contacts was 0.75 eV off, which is worse than the 0.25 eV of predicting none, as it makes barriers vary with the metal far more than measured ones do. Compounds and interface energies are unchecked. That comparison came before the search was made to favour stoichiometric faces, and a rerun of most of its cases was still worse than predicting none. The calculated gaps of ZnO and β-Ga₂O₃ are only 2.50 and 4.19 eV, against a measured 3.35 (as quoted in Allen's thesis, University of Canterbury, 2008) and 4.88 (as quoted by Mock et al., Physical Review B 96, 245205, 2017), so hole barriers are probably too low. So these values are this method's, and aren't known to be a real contact's.", "properties": {}}, "notes": ["with one cell, the barrier is that of the arrangement found, and another search could give a different one", "every interface is clean and at 0 K; the search lets the outer 3 to 4 Å of each crystal mix, which for a reactive metal can take up most or all of the contact, as that may be only 11 Å thick", "the search is short and can miss the lowest arrangement, and the barriers have no image lowering or band bending", "the k-mesh is shifted to leave out the zone's centre, so states at a band's very edge aren't sampled; a negative barrier means that the Fermi level lies in the band, and its size is rough", "in choosing the cells, any more or less O than a stoichiometric face has was priced at whichever end of the semiconductor's range of chemical potentials favours it least"], "caution": "Some of these results are doubtful; see the notes after them.", "electron_barrier_eV": 0.94, "hole_barrier_eV": 3.25, "hse06_band_gap_eV": 4.19, "interface_energy_J_per_m2": 1.65, "interface_energy_with_no_reservoir_J_per_m2": 1.8, "values_are": "means over the cells", "cells_without_a_result": 0, "barrier_standard_error_eV": 0.62, "barrier_standard_error_is": "from the difference between a cell's two interfaces", "chemical_potentials_against_the_elements_eV": {"Ga": -2.61, "O": -1.74, "Rh": -0.34, "Te": -0.34}, "cells": [{"contact_face": "(10-10)", "contact_strains_percent": [6.5, 1.6], "area_angstrom2": 74.5, "formula": "Ga64O96Rh21Te25", "electron_barrier_eV": 0.94, "hole_barrier_eV": 3.25, "interface_energy_J_per_m2": 1.65, "rough_electron_barriers_at_the_semiconductors_upper_and_lower_faces_from_the_field_in_its_middle_eV": [1.55, 0.32], "k_mesh": [4, 2, 1], "largest_force_eV_per_angstrom": 0.154, "relaxation_settled": true, "thickest_mixed_layer_angstrom": 0.0, "contact_atoms": 46, "contact_atoms_over_3.6_angstrom_from_the_semiconductors": 37, "structure_from_the_learned_potential": {"lattice_angstrom": [[-6.077, 0.0, 0.0], [0.0, -12.256, 0.0], [0.613, 5.078, 37.798]], "species": ["Rh", "Rh", "Rh", "Rh", "Rh", "Rh", "Te", "Te", "Te", "Te", "Te", "Te", "O", "O", "O", "O", "O", "O", "O", "O", "Ga", "Ga", "Ga", "Ga", "Ga", "Ga", "Ga", "Ga", "O", "O", "O", "O", "O", "O", "O", "O", "Ga", "Ga", "Ga", "Ga", "O", "O", "O", "O", "Ga", "Ga", "Ga", "Ga", "O", "O", "O", "O", "O", "O", "O", "O", "Ga", "Ga", "Ga", "Ga", "O", "O", "O", "O", "Ga", "Ga", "Ga", "Ga", "O", "O", "O", "O", "O", "O", "O", "O", "Ga", "Ga", "Ga", "Ga", "O", "O", "O", "O", "Ga", "Ga", "Ga", "Ga", "O", "O", "O", "O", "O", "O", "O", "O", "Ga", "Ga", "Ga", "Ga", "O", "O", "O", "O", "Ga", "Ga", "Ga", "Ga", "O", "O", "O", "O", "O", "O", "O", "O", "Ga", "Ga", "Ga", "Ga", "O", "O", "O", "O", "Ga", "Ga", "Ga", "Ga", "O", "O", "O", "O", "O", "O", "O", "O", "Ga", "Ga", "Ga", "Ga", "O", "O", "O", "O", "Ga", "Ga", "Ga", "Ga", "O", "O", "O", "O", "O", "O", "O", "O", "Ga", "Ga", "Ga", "Ga", "O", "O", "O", "Ga", "Ga", "O", "Ga", "Ga", "O", "O", "O", "O", "Te", "Rh", "Rh", "Rh", "Te", "Te", "Te", "Te", "Te", "Te", "Rh", "Rh", "Rh", "Rh", "Rh", "Rh", "Te", "Te", "Te", "Te", "Te", "Te", "Rh", "Rh", "Rh", "Rh", "Rh", "Rh", "Te", "Te", "Te", "Te", "Te", "Te"], "cartesian_positions_angstrom": [[-1.795, -0.322, -15.502], [-4.94, -0.321, -15.438], [-1.85, -4.472, -15.467], [-4.965, -4.473, -15.473], [-4.965, -8.428, -15.44], [-1.856, -8.43, -15.447], [-0.37, -6.438, -14.367], [-0.35, -10.505, -14.328], [-0.348, -2.391, -14.331], [-3.325, -0.362, -13.424], [-3.414, -4.901, -13.449], [-3.417, -7.919, -13.394], [-4.988, -5.752, -10.873], [-1.992, -5.755, -10.86], [-1.629, -0.469, -10.656], [-4.662, -0.515, -10.608], [-0.53, -3.327, -10.45], [-3.561, -3.311, -10.384], [-0.008, -10.118, -10.295], [-3.102, -10.129, -10.273], [-2.022, -2.268, -10.181], [-5.087, -2.308, -10.148], [-0.454, -5.316, -10.06], [-3.496, -5.3, -9.986], [-4.596, -9.177, -9.861], [-0.077, -12.004, -9.636], [-3.134, -11.996, -9.612], [-1.555, -9.5, -9.421], [-4.535, -7.775, -8.812], [-1.503, -7.838, -8.783], [-6.032, -1.456, -8.653], [-2.861, -1.436, -8.64], [-1.505, -11.247, -8.418], [-0.082, -5.527, -8.202], [-4.523, -11.617, -8.189], [-3.135, -5.523, -8.156], [-6.078, -7.366, -7.513], [-3.023, -7.368, -7.5], [-4.542, -1.247, -7.338], [-1.492, -1.436, -7.282], [-4.573, -3.192, -7.179], [-3.015, -9.366, -7.171], [-6.043, -9.37, -7.171], [-1.527, -3.29, -7.15], [-6.065, -4.279, -6.858], [-3.079, -4.254, -6.836], [-4.528, -10.33, -6.799], [-1.489, -10.289, -6.733], [-4.564, -7.072, -6.289], [-3.012, -0.845, -6.231], [-1.52, -7.063, -6.277], [-0.026, -0.827, -6.234], [-4.553, -10.789, -5.036], [-3.045, -4.627, -5.043], [-1.515, -10.809, -5.016], [0.006, -4.627, -5.053], [-4.557, -7.505, -4.484], [-3.038, -1.377, -4.484], [-1.519, -7.505, -4.484], [0.0, -1.377, -4.484], [-4.557, -2.371, -4.196], [-3.038, -8.498, -4.196], [-1.519, -2.371, -4.196], [0.0, -8.498, -4.196], [-4.557, -4.28, -3.866], [-3.038, -10.408, -3.866], [-1.519, -4.28, -3.866], [0.0, -10.408, -3.866], [-4.557, -6.171, -3.178], [-3.038, -0.043, -3.178], [-1.519, -6.171, -3.178], [0.0, -0.043, -3.178], [-4.557, -10.242, -2.462], [-3.038, -4.115, -2.462], [-1.519, -10.242, -2.462], [0.0, -4.115, -2.462], [-4.557, -12.133, -1.775], [-3.038, -6.005, -1.775], [-1.519, -12.133, -1.775], [0.0, -6.005, -1.775], [-4.557, -1.787, -1.445], [-3.038, -7.915, -1.445], [-1.519, -1.787, -1.445], [0.0, -7.915, -1.445], [-4.557, -8.908, -1.156], [-3.038, -2.78, -1.156], [-1.519, -8.908, -1.156], [0.0, -2.78, -1.156], [-4.557, -5.652, -0.616], [-3.038, -11.78, -0.616], [-1.519, -5.652, -0.616], [0.0, -11.78, -0.616], [-4.557, -9.376, 0.616], [-3.038, -3.248, 0.616], [-1.519, -9.376, 0.616], [0.0, -3.248, 0.616], [-4.557, -6.119, 1.156], [-3.038, -12.247, 1.156], [-1.519, -6.119, 1.156], [0.0, -12.247, 1.156], [-4.557, -0.985, 1.445], [-3.038, -7.113, 1.445], [-1.519, -0.985, 1.445], [0.0, -7.113, 1.445], [-4.557, -2.894, 1.775], [-3.038, -9.022, 1.775], [-1.519, -2.894, 1.775], [0.0, -9.022, 1.775], [-4.557, -4.785, 2.462], [-3.038, -10.913, 2.462], [-1.519, -4.785, 2.462], [0.0, -10.913, 2.462], [-4.557, -8.857, 3.178], [-3.038, -2.729, 3.178], [-1.519, -8.857, 3.178], [0.0, -2.729, 3.178], [-4.557, -10.747, 3.866], [-3.038, -4.619, 3.866], [-1.519, -10.747, 3.866], [0.0, -4.619, 3.866], [-4.557, -0.401, 4.196], [-3.038, -6.529, 4.196], [-1.519, -0.401, 4.196], [0.0, -6.529, 4.196], [-4.557, -7.522, 4.484], [-3.038, -1.394, 4.484], [-1.519, -7.522, 4.484], [0.0, -1.394, 4.484], [-4.56, -4.257, 5.032], [-3.037, -10.378, 5.031], [-1.518, -4.264, 5.037], [0.002, -10.374, 5.024], [-4.566, -7.987, 6.262], [-3.031, -1.863, 6.272], [-1.52, -7.998, 6.249], [0.005, -1.853, 6.264], [-6.065, -10.868, 6.781], [-3.032, -10.856, 6.798], [-4.562, -4.687, 6.806], [-1.525, -4.694, 6.814], [-3.048, -5.705, 7.112], [-4.548, -11.834, 7.11], [-1.511, -11.826, 7.129], [-0.001, -5.688, 7.18], [-0.012, -7.618, 7.387], [-3.041, -7.634, 7.387], [-1.51, -1.484, 7.431], [-4.55, -1.487, 7.432], [-0.006, -9.527, 8.097], [-3.039, -9.524, 8.113], [-1.49, -3.385, 8.145], [-4.578, -3.389, 8.145], [-1.527, -7.443, 8.76], [-6.066, -1.29, 8.801], [-4.568, -7.464, 8.815], [-3.029, -1.276, 8.829], [-1.527, -9.413, 9.443], [-4.659, -9.379, 9.554], [-6.044, -3.147, 9.576], [-2.993, -3.105, 9.582], [-3.002, -5.025, 9.837], [-4.579, -11.254, 9.952], [-1.55, -11.283, 10.007], [-4.49, -6.073, 10.012], [-1.519, -6.115, 10.043], [-6.05, -5.16, 10.146], [-0.008, -0.073, 10.221], [-3.072, -0.085, 10.331], [-3.073, -9.05, 10.64], [-0.106, -8.957, 10.664], [-4.513, -2.828, 10.701], [-1.472, -2.815, 10.705], [-2.885, -7.455, 11.878], [-4.575, -1.28, 12.108], [-1.287, -1.327, 12.182], [-1.009, -9.305, 12.557], [-5.999, -11.633, 13.329], [-5.928, -3.378, 13.297], [-5.858, -7.34, 13.611], [-2.902, -1.373, 14.272], [-2.759, -5.453, 14.496], [-2.551, -9.554, 14.648], [-1.236, -7.354, 15.744], [-1.204, -11.551, 15.758], [-1.335, -3.31, 15.44], [-4.224, -7.496, 15.605], [-4.246, -11.619, 15.499], [-4.345, -3.394, 15.383], [-5.728, -5.403, 16.697], [-5.738, -9.549, 16.726], [-5.77, -1.386, 16.596], [-2.8, -7.485, 17.963], [-2.85, -11.604, 17.848], [-2.764, -3.412, 17.816], [-1.266, -9.536, 18.957], [-1.282, -1.364, 18.884], [-1.252, -5.444, 18.938], [-4.283, -9.562, 18.99], [-4.331, -1.403, 18.894], [-4.283, -5.448, 18.986], [-5.79, -7.493, 20.016], [-5.84, -11.587, 19.998], [-5.843, -3.425, 20.038], [-2.754, -9.55, 21.27], [-2.783, -1.377, 21.132], [-2.765, -5.441, 21.275]]}, "structure_relaxed_in_r2scan": {"lattice_angstrom": [[-6.077, 0.0, 0.0], [0.0, -12.256, 0.0], [0.637, 4.858, 37.884]], "species": ["Rh", "Rh", "Rh", "Rh", "Rh", "Rh", "Te", "Te", "Te", "Te", "Te", "Te", "O", "O", "O", "O", "O", "O", "O", "O", "Ga", "Ga", "Ga", "Ga", "Ga", "Ga", "Ga", "Ga", "O", "O", "O", "O", "O", "O", "O", "O", "Ga", "Ga", "Ga", "Ga", "O", "O", "O", "O", "Ga", "Ga", "Ga", "Ga", "O", "O", "O", "O", "O", "O", "O", "O", "Ga", "Ga", "Ga", "Ga", "O", "O", "O", "O", "Ga", "Ga", "Ga", "Ga", "O", "O", "O", "O", "O", "O", "O", "O", "Ga", "Ga", "Ga", "Ga", "O", "O", "O", "O", "Ga", "Ga", "Ga", "Ga", "O", "O", "O", "O", "O", "O", "O", "O", "Ga", "Ga", "Ga", "Ga", "O", "O", "O", "O", "Ga", "Ga", "Ga", "Ga", "O", "O", "O", "O", "O", "O", "O", "O", "Ga", "Ga", "Ga", "Ga", "O", "O", "O", "O", "Ga", "Ga", "Ga", "Ga", "O", "O", "O", "O", "O", "O", "O", "O", "Ga", "Ga", "Ga", "Ga", "O", "O", "O", "O", "Ga", "Ga", "Ga", "Ga", "O", "O", "O", "O", "O", "O", "O", "O", "Ga", "Ga", "Ga", "Ga", "O", "O", "O", "Ga", "Ga", "O", "Ga", "Ga", "O", "O", "O", "O", "Te", "Rh", "Rh", "Rh", "Te", "Te", "Te", "Te", "Te", "Te", "Rh", "Rh", "Rh", "Rh", "Rh", "Rh", "Te", "Te", "Te", "Te", "Te", "Te", "Rh", "Rh", "Rh", "Rh", "Rh", "Rh", "Te", "Te", "Te", "Te", "Te", "Te"], "cartesian_positions_angstrom": [[-1.861, -0.38, -15.486], [-4.956, -0.233, -15.838], [-1.647, -4.502, -15.564], [-4.82, -4.54, -15.63], [-4.87, -8.622, -15.582], [-1.669, -8.384, -15.692], [-0.228, -6.458, -14.514], [-0.267, -10.563, -14.494], [-0.238, -2.376, -14.488], [-3.571, -0.427, -13.565], [-3.279, -4.951, -13.614], [-3.245, -8.007, -13.587], [-4.992, -5.774, -10.83], [-1.98, -5.751, -10.822], [-1.638, -0.459, -10.656], [-4.671, -0.501, -10.589], [-0.543, -3.308, -10.435], [-3.574, -3.298, -10.369], [-0.008, -10.1, -10.302], [-3.112, -10.118, -10.266], [-2.042, -2.256, -10.201], [-5.1, -2.296, -10.172], [-0.449, -5.299, -10.05], [-3.492, -5.283, -10.0], [-4.598, -9.131, -9.93], [-0.09, -11.992, -9.658], [-3.14, -11.983, -9.618], [-1.557, -9.487, -9.454], [-4.542, -7.799, -8.79], [-1.508, -7.845, -8.766], [-6.039, -1.44, -8.648], [-2.863, -1.424, -8.634], [-1.505, -11.222, -8.429], [-0.093, -5.526, -8.179], [-4.512, -11.613, -8.173], [-3.147, -5.523, -8.15], [-6.081, -7.362, -7.512], [-3.029, -7.362, -7.503], [-4.539, -1.232, -7.348], [-1.486, -1.434, -7.292], [-4.572, -3.182, -7.16], [-3.016, -9.35, -7.123], [-6.046, -9.353, -7.121], [-1.529, -3.285, -7.129], [-6.064, -4.272, -6.853], [-3.081, -4.252, -6.84], [-4.529, -10.318, -6.8], [-1.491, -10.282, -6.736], [-4.567, -7.059, -6.282], [-3.006, -0.852, -6.227], [-1.524, -7.053, -6.271], [-0.024, -0.827, -6.226], [-4.553, -10.779, -5.027], [-3.046, -4.613, -5.037], [-1.516, -10.797, -5.01], [0.007, -4.614, -5.042], [-4.557, -7.505, -4.484], [-3.038, -1.377, -4.484], [-1.519, -7.505, -4.484], [0.0, -1.377, -4.484], [-4.557, -2.371, -4.196], [-3.038, -8.498, -4.196], [-1.519, -2.371, -4.196], [0.0, -8.498, -4.196], [-4.557, -4.28, -3.866], [-3.038, -10.408, -3.866], [-1.519, -4.28, -3.866], [0.0, -10.408, -3.866], [-4.557, -6.171, -3.178], [-3.038, -0.043, -3.178], [-1.519, -6.171, -3.178], [0.0, -0.043, -3.178], [-4.557, -10.242, -2.462], [-3.038, -4.115, -2.462], [-1.519, -10.242, -2.462], [0.0, -4.115, -2.462], [-4.557, -12.133, -1.775], [-3.038, -6.005, -1.775], [-1.519, -12.133, -1.775], [0.0, -6.005, -1.775], [-4.557, -1.787, -1.445], [-3.038, -7.915, -1.445], [-1.519, -1.787, -1.445], [0.0, -7.915, -1.445], [-4.557, -8.908, -1.156], [-3.038, -2.78, -1.156], [-1.519, -8.908, -1.156], [0.0, -2.78, -1.156], [-4.557, -5.652, -0.616], [-3.038, -11.78, -0.616], [-1.519, -5.652, -0.616], [0.0, -11.78, -0.616], [-4.557, -9.376, 0.616], [-3.038, -3.248, 0.616], [-1.519, -9.376, 0.616], [0.0, -3.248, 0.616], [-4.557, -6.119, 1.156], [-3.038, -12.247, 1.156], [-1.519, -6.119, 1.156], [0.0, -12.247, 1.156], [-4.557, -0.985, 1.445], [-3.038, -7.113, 1.445], [-1.519, -0.985, 1.445], [0.0, -7.113, 1.445], [-4.557, -2.894, 1.775], [-3.038, -9.022, 1.775], [-1.519, -2.894, 1.775], [0.0, -9.022, 1.775], [-4.557, -4.785, 2.462], [-3.038, -10.913, 2.462], [-1.519, -4.785, 2.462], [0.0, -10.913, 2.462], [-4.557, -8.857, 3.178], [-3.038, -2.729, 3.178], [-1.519, -8.857, 3.178], [0.0, -2.729, 3.178], [-4.557, -10.747, 3.866], [-3.038, -4.619, 3.866], [-1.519, -10.747, 3.866], [0.0, -4.619, 3.866], [-4.557, -0.401, 4.196], [-3.038, -6.529, 4.196], [-1.519, -0.401, 4.196], [0.0, -6.529, 4.196], [-4.557, -7.522, 4.484], [-3.038, -1.394, 4.484], [-1.519, -7.522, 4.484], [0.0, -1.394, 4.484], [-4.56, -4.275, 5.018], [-3.039, -10.396, 5.022], [-1.518, -4.28, 5.025], [0.002, -10.392, 5.016], [-4.565, -7.996, 6.251], [-3.034, -1.865, 6.258], [-1.516, -8.008, 6.238], [0.002, -1.855, 6.25], [-6.069, -10.877, 6.788], [-3.037, -10.866, 6.805], [-4.561, -4.706, 6.804], [-1.526, -4.713, 6.814], [-3.047, -5.726, 7.078], [-4.552, -11.851, 7.084], [-1.516, -11.844, 7.084], [-0.001, -5.711, 7.138], [-0.006, -7.636, 7.398], [-3.041, -7.653, 7.394], [-1.514, -1.498, 7.438], [-4.554, -1.504, 7.442], [0.002, -9.537, 8.095], [-3.041, -9.53, 8.104], [-1.489, -3.403, 8.13], [-4.581, -3.401, 8.114], [-1.526, -7.446, 8.741], [-6.078, -1.292, 8.782], [-4.561, -7.471, 8.802], [-3.028, -1.286, 8.809], [-1.52, -9.412, 9.444], [-4.647, -9.398, 9.578], [-6.066, -3.164, 9.562], [-3.012, -3.118, 9.574], [-3.013, -5.032, 9.803], [-4.562, -11.274, 9.957], [-1.543, -11.27, 9.948], [-4.49, -6.089, 10.025], [-1.528, -6.116, 10.039], [-6.052, -5.168, 10.09], [-0.019, -0.076, 10.222], [-3.039, -0.1, 10.348], [-3.055, -9.045, 10.638], [-0.095, -8.952, 10.67], [-4.541, -2.837, 10.653], [-1.495, -2.836, 10.696], [-2.861, -7.437, 11.874], [-4.663, -1.316, 12.092], [-1.363, -1.327, 12.155], [-1.023, -9.322, 12.553], [-6.077, -11.66, 13.288], [-5.864, -3.428, 13.33], [-5.823, -7.438, 13.69], [-3.058, -1.456, 14.15], [-2.7, -5.538, 14.515], [-2.614, -9.719, 14.586], [-1.035, -7.102, 15.882], [-1.201, -11.458, 15.969], [-1.375, -3.046, 15.314], [-4.036, -7.687, 15.569], [-4.313, -11.737, 15.309], [-4.286, -3.469, 15.48], [-5.35, -5.55, 16.89], [-5.734, -9.511, 16.744], [-5.758, -1.414, 16.526], [-2.713, -7.704, 17.907], [-3.118, -11.668, 17.743], [-2.486, -3.308, 17.731], [-1.381, -9.955, 18.817], [-1.31, -1.003, 18.588], [-1.241, -5.553, 18.744], [-4.431, -9.45, 19.156], [-4.392, -1.604, 18.863], [-4.297, -6.149, 19.307], [-6.15, -7.749, 20.045], [-5.728, -11.746, 19.986], [-5.565, -3.774, 19.995], [-2.733, -9.815, 21.222], [-2.566, -1.528, 20.967], [-2.597, -5.638, 21.243]]}}], "notes_on_the_results": {"notes": ["the search could add or remove atoms at the chemical potentials given, as if from a reservoir, and the interface energy includes what that gained; had the two crystals been their only source, with pure elements left over, the same cells would give 1.80 J/m², or less if those elements reacted in turn", "the valence edge is the highest level on the k-mesh, without spin–orbit coupling, so the gap and the hole barrier may be a little over this method's converged values"]}, "run_times": ["structure search with the learned potential PET-MAD (206 atoms): 656 s on 16 vCPUs (Intel Xeon).", "r²SCAN relaxation (206 atoms): 668 s on 16 vCPUs (Intel Xeon).", "r²SCAN single point (206 atoms): 1,001 s on 16 vCPUs (AMD EPYC)."]}